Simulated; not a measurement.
{"formula": "Pd2Si", "space_group": "P-62m", "property": "magnetic order and moments", "units": {"net spin moment": "μB per formula unit"}, "notes": ["The measured volume is a single paper's, mostly at room temperature, and other papers' can differ from it by 1 or 2%.", "A ground state's magnetic order is among collinear orders.", "A ground state's net spin moment is of the spins alone.", "A hybrid's magnetic order is among a few collinear orders from r²SCAN's search.", "The starting structure is a measured one from the Crystallography Open Database, with 9 atoms in the primitive cell.", "Each ground state has the lowest of a few collinear magnetic orders, which needn't be the real crystal's.", "A method without structure_from relaxed the crystal itself. Its time sums all of its runs on this crystal, with any search of magnetic orders. A method with structure_from starts from that ground state, whose runs its time leaves out, and so does one with relaxed_again_from, which then relaxes the crystal by its own method. Runs on elements and free atoms, which many crystals share, are mostly left out too. Machines differ, so like runs' times can differ severalfold. K-points are counted before symmetry."], "calculated": {"the local density approximation": [{"method": "LDA", "program": "our DFT code", "values": {"magnetic order": "none", "net spin moment": 0.0}, "volume_above_measured_percent": -2.7, "vCPU_hours": 0.24, "longest_run": "Our DFT code, LDA relaxation (9 atoms, 896 k-points, 6 steps): 94 s on 4 vCPUs (Intel Xeon)"}], "GGAs": [{"method": "AM05", "program": "VASP 6.6.1", "values": {"magnetic order": "none", "net spin moment": 0.0}, "volume_above_measured_percent": -1.0}, {"method": "BLYP", "program": "our DFT code", "values": {"magnetic order": "none", "net spin moment": 0.0}, "volume_above_measured_percent": 9.9, "vCPU_hours": 0.17, "longest_run": "Our DFT code, BLYP relaxation (9 atoms, 396 k-points, 9 steps): 61 s on 4 vCPUs (AMD EPYC)"}, {"method": "PBE", "program": "VASP 6.6.1", "values": {"magnetic order": "none", "net spin moment": 0.0}, "volume_above_measured_percent": 3.5}, {"method": "PBE", "program": "our DFT code", "values": {"magnetic order": "none", "net spin moment": 0.0}, "volume_above_measured_percent": 3.5, "vCPU_hours": 0.18, "longest_run": "Our DFT code, PBE relaxation (9 atoms, 396 k-points, 7 steps): 51 s on 4 vCPUs (AMD EPYC)"}, {"method": "PBEsol", "program": "our DFT code", "values": {"magnetic order": "none", "net spin moment": 0.0}, "volume_above_measured_percent": -0.5, "vCPU_hours": 0.3, "longest_run": "Our DFT code, PBEsol relaxation (9 atoms, 896 k-points, 6 steps): 91 s on 4 vCPUs (Intel Xeon)"}, {"method": "PBEsol", "program": "VASP 6.6.1", "values": {"magnetic order": "none", "net spin moment": 0.0}, "volume_above_measured_percent": -0.4}, {"method": "revPBE", "program": "our DFT code", "values": {"magnetic order": "none", "net spin moment": 0.0}, "volume_above_measured_percent": 5.0, "vCPU_hours": 0.18, "longest_run": "Our DFT code, revPBE single point with band energies (9 atoms, 396 k-points, bands at 158 k-points): 53 s on 4 vCPUs (Intel Xeon)"}, {"method": "RPBE", "program": "our DFT code", "values": {"magnetic order": "none", "net spin moment": 0.0}, "volume_above_measured_percent": 5.7, "vCPU_hours": 0.19, "longest_run": "Our DFT code, RPBE relaxation (9 atoms, 396 k-points, 6 steps): 79 s on 4 vCPUs (Intel Xeon)"}], "GGAs with dispersion forces": [{"method": "BEEF-vdW", "program": "VASP 6.6.1", "values": {"magnetic order": "none", "net spin moment": 0.0}, "volume_above_measured_percent": 5.0}, {"method": "optB86b-vdW", "program": "VASP 6.6.1", "values": {"magnetic order": "none", "net spin moment": 0.0}, "volume_above_measured_percent": 1.9}, {"method": "optB88-vdW", "program": "VASP 6.6.1", "values": {"magnetic order": "none", "net spin moment": 0.0}, "volume_above_measured_percent": 4.1}, {"method": "PBE+D3", "program": "our DFT code", "values": {"magnetic order": "none", "net spin moment": 0.0}, "volume_above_measured_percent": -0.4, "vCPU_hours": 0.34, "longest_run": "Our DFT code, PBE+D3 relaxation (9 atoms, 396 k-points, 8 steps): 1.7 min on 4 vCPUs (Intel Xeon)"}, {"method": "rev-vdW-DF2", "program": "VASP 6.6.1", "values": {"magnetic order": "none", "net spin moment": 0.0}, "volume_above_measured_percent": 2.1}, {"method": "revPBE+D3", "program": "our DFT code", "values": {"magnetic order": "none", "net spin moment": 0.0}, "volume_above_measured_percent": -2.5, "vCPU_hours": 0.25, "longest_run": "Our DFT code, revPBE+D3 relaxation (9 atoms, 396 k-points, 6 steps): 82 s on 4 vCPUs (Intel Xeon)"}, {"method": "rVV10", "program": "VASP 6.6.1", "values": {"magnetic order": "none", "net spin moment": 0.0}, "volume_above_measured_percent": 5.9}, {"method": "vdW-DF-cx", "program": "VASP 6.6.1", "values": {"magnetic order": "none", "net spin moment": 0.0}, "volume_above_measured_percent": 0.5}, {"method": "vdW-DF2", "program": "VASP 6.6.1", "values": {"magnetic order": "none", "net spin moment": 0.0}, "volume_above_measured_percent": 13.7}, {"method": "vdW-DF3-opt2", "program": "VASP 6.6.1", "values": {"magnetic order": "none", "net spin moment": 0.0}, "volume_above_measured_percent": 1.8}], "meta-GGAs": [{"method": "LAK", "program": "VASP 6.6.1", "values": {"magnetic order": "none", "net spin moment": 0.0}, "volume_above_measured_percent": 6.0}, {"method": "MS2", "program": "VASP 6.6.1", "values": {"magnetic order": "none", "net spin moment": 0.0}, "volume_above_measured_percent": -0.4}, {"method": "OFR2", "program": "VASP 6.6.1", "values": {"magnetic order": "none", "net spin moment": 0.0}, "volume_above_measured_percent": 0.2}, {"method": "revTPSS", "program": "VASP 6.6.1", "values": {"magnetic order": "none", "net spin moment": 0.0}, "volume_above_measured_percent": -0.7}, {"method": "r²SCAN", "program": "our DFT code", "values": {"magnetic order": "none", "net spin moment": 0.0}, "volume_above_measured_percent": 1.2, "vCPU_hours": 0.34, "longest_run": "Our DFT code, r²SCAN relaxation (9 atoms, 396 k-points, 5 steps): 95 s on 4 vCPUs (Intel Xeon)"}, {"method": "r²SCAN", "program": "VASP 6.6.1", "values": {"magnetic order": "none", "net spin moment": 0.0}, "volume_above_measured_percent": 1.3}, {"method": "r²SCAN", "program": "ABINIT 10.8.3", "values": {"magnetic order": "none", "net spin moment": 0.0}, "volume_above_measured_percent": 1.8}, {"method": "r²SCAN+D3", "program": "our DFT code", "values": {"magnetic order": "none", "net spin moment": 0.0}, "volume_above_measured_percent": -0.5, "vCPU_hours": 0.48, "longest_run": "Our DFT code, r²SCAN+D3 single point (9 atoms, 360 k-points, spin-polarised, light settings): 76 s on 4 vCPUs (Intel Xeon)"}, {"method": "r²SCAN+D4", "program": "our DFT code", "values": {"magnetic order": "none", "net spin moment": 0.0}, "volume_above_measured_percent": 0.3, "vCPU_hours": 0.21, "longest_run": "Our DFT code, r²SCAN+D4 relaxation (9 atoms, 396 k-points, 4 steps): 47 s on 4 vCPUs (AMD EPYC)"}, {"method": "r²SCAN+rVV10", "program": "our DFT code", "values": {"magnetic order": "none", "net spin moment": 0.0}, "volume_above_measured_percent": 0.2, "vCPU_hours": 0.3, "longest_run": "Our DFT code, r²SCAN+rVV10 single point (9 atoms, 360 k-points, spin-polarised, light settings): 49 s on 4 vCPUs (AMD EPYC)"}, {"method": "r²SCAN-L", "program": "VASP 6.6.1", "values": {"magnetic order": "none", "net spin moment": 0.0}, "volume_above_measured_percent": 3.4}, {"method": "SCAN", "program": "VASP 6.6.1", "values": {"magnetic order": "none", "net spin moment": 0.0}, "volume_above_measured_percent": -0.7}], "hybrid functionals": [{"method": "B3LYP", "program": "our DFT code", "values": {"magnetic order": "none", "net spin moment": 0.0}, "volume_above_measured_percent": 5.8, "vCPU_hours": 1.8, "longest_run": "Our DFT code, B3LYP relaxation (9 atoms, 112 k-points, 7 steps): 2.5 min on 16 vCPUs (AMD EPYC)"}, {"method": "HSE06", "program": "our DFT code", "values": {"magnetic order": "none", "net spin moment": 0.0}, "volume_above_measured_percent": 0.4, "vCPU_hours": 1.4, "longest_run": "Our DFT code, r²SCAN relaxation (9 atoms, 396 k-points, 5 steps): 95 s on 4 vCPUs (Intel Xeon)"}, {"method": "HSE06", "program": "VASP 6.6.1", "qualified_as": {"magnetic order": "with moments that are too faint to trust"}, "values": {"magnetic order": "ferromagnetic", "net spin moment": 0.21}, "volume_above_measured_percent": 0.3}, {"method": "HSE06+D3", "program": "our DFT code", "values": {"magnetic order": "none", "net spin moment": 0.0}, "volume_above_measured_percent": -4.0, "vCPU_hours": 1.3, "longest_run": "Our DFT code, HSE06+D3 relaxation (9 atoms, 112 k-points, 5 steps): 98 s on 16 vCPUs (AMD EPYC)"}, {"method": "HSEsol", "program": "our DFT code", "values": {"magnetic order": "none", "net spin moment": 0.0}, "volume_above_measured_percent": -2.0, "vCPU_hours": 2.0, "longest_run": "Our DFT code, HSEsol relaxation (9 atoms, 112 k-points, 5 steps): 3.3 min on 16 vCPUs (Intel Xeon)"}, {"method": "PBE0", "program": "our DFT code", "values": {"magnetic order": "none", "net spin moment": 0.0}, "volume_above_measured_percent": 0.3, "vCPU_hours": 2.1, "longest_run": "Our DFT code, PBE0 relaxation (9 atoms, 112 k-points, 4 steps): 2.3 min on 16 vCPUs (AMD EPYC)"}, {"method": "r²SCAN0", "program": "our DFT code", "values": {"magnetic order": "none", "net spin moment": 0.0}, "volume_above_measured_percent": -1.0, "vCPU_hours": 1.7, "longest_run": "Our DFT code, r²SCAN0 single point (9 atoms, 112 k-points, spin-polarised): 1.9 min on 16 vCPUs (AMD EPYC)"}, {"method": "r²SCANh", "program": "our DFT code", "values": {"magnetic order": "none", "net spin moment": 0.0}, "volume_above_measured_percent": 0.3, "vCPU_hours": 2.9, "longest_run": "Our DFT code, r²SCANh single point (9 atoms, 112 k-points, spin-polarised): 6.3 min on 16 vCPUs (AMD EPYC)"}]}}